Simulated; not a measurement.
{"formula": "LaAg2PuO2Se2", "space_group": "P4mm", "property": "refractive index and optical absorption", "method": {"name": "r²SCAN by independent particles, moved to HSE06's gap, without excitons, local fields, phonons or spin–orbit coupling", "program": "dft", "known_error": "In our test on PbTe, whose gap spin–orbit coupling nearly closes, this method falsely made it a solar cell of 28% efficiency."}, "notes": ["Spin–orbit coupling, which is left out, splits a partly filled f shell, and may change the gap and this spectrum markedly.", "The onsets share the error of HSE06's gap. We have no test on such magnets, and in our tests on four magnetic dioxides of actinides HSE06 missed the measured gap by 0.3 eV on average.", "The remaining notes are on the crystal's structure and ground state.", "A partly filled 5f shell has several states in r²SCAN, and a calculation can end in one that is up to 0.1 eV per atom above the lowest, with another gap and another ranking of the magnetic orders.", "r²SCAN puts the filled 5f levels of plutonium too high and the empty ones too low, so the real gap may be much wider than r²SCAN's.", "The ground state's two gaps alone don't show whether spin–orbit coupling has inverted the bands.", "With spin–orbit coupling a gap in r²SCAN is usually too narrow, unless the bands are inverted, so it needn't be nearer the real one than the gap without.", "r²SCAN can choose the wrong magnetic order, or give one to a crystal that really has none."], "caution": "Some of these results are doubtful; see the notes after them.", "values": {"refractive_index_at_long_wavelengths": 2.57, "electronic_permittivity": 6.62, "refractive_index_at_589_nm": 2.82, "refractive_index_at_589_nm_by_polarisation": {"across c": 2.82, "along c": 2.83}, "birefringence_at_long_wavelengths": 0.059, "birefringence_at_589_nm": 0.045, "abbe_number": null, "onset_of_direct_absorption_at_1_per_μm_eV": 2.02, "onset_above_band_gap_eV": 0.25, "onset_of_direct_absorption_at_10_per_μm_eV": 2.83, "direct_absorption_at_589_nm_per_μm": 2.5, "efficiency_of_an_ideal_solar_cell_0.5_μm_thick_by_direct_absorption_percent": 17.8}, "structure": {"cell": {"a": 4.079, "c": 9.404}, "sites": [["Ag", "2c", 0.5, 0, 0], ["La", "1a", 0, 0, 0.3756], ["Pu", "1b", 0.5, 0.5, 0.6318], ["O", "2c", 0.5, 0, 0.509], ["Se", "1a", 0, 0, 0.8021], ["Se", "1b", 0.5, 0.5, 0.2028]], "relaxed_in": "r²SCAN", "starting_structure": "a calculated one from the Open Quantum Materials Database"}, "ground_state": {"method": "r²SCAN", "program": "dft", "energy_above_hull_meV_per_atom": 24, "magnetic_order": "antiferromagnetic"}, "notes_on_the_results": {"notes": ["Spin–orbit coupling takes much of r²SCAN's gap, so this spectrum, which lacks it, may be far from the real one.", "Every transition is moved up by 1.35 eV, which makes the least direct gap 1.94 eV, as in HSE06. The band gap in HSE06 is 1.77 eV, and without phonons nothing is absorbed between the two.", "The transition across r²SCAN's least direct gap is forbidden or nearly so: its Kane energy 2|p|²/m is under 0.01 eV. No transition at that point up to 3.0 eV higher has a mean Kane energy of 1 eV.", "Some polarisation reaches 1 per μm at 1.98 eV, and at 2.07 eV all of them do, a spread of 0.10 eV. By axis, it is first reached at 2.04 eV across c and 2.01 eV along c.", "Up to 9 eV, the mean ε₂, smoothed by 0.1 eV, has peaks of 0.59 at 2.2 eV, 8.0 at 6.0 eV, 7.2 at 7.1 eV and 7.6 at 8.4 eV.", "Light of 589 nm lies above the direct gap, so the index there is the real part of a complex one, which we haven't tested and which can change fast with the wavelength. The mean index rises by 0.1460 from 656 to 486 nm, for an Abbe number of 12.4, which doesn't count, since the crystal absorbs at or near those wavelengths.", "Sunlight (AM1.5G) offers 20.5 mA/cm² above the band gap of 1.77 eV, of which a film 500 nm thick on a mirror, with no reflection at its front, absorbs 13.3 by direct transitions. With only the radiative loss of a perfect absorber with that gap, a film's efficiency would be 17.8%. That is as uncertain as the absorption near the edge.", "The shift exceeds the gap that it corrects, so the strength of the absorption near the edge is uncertain. Where that absorption is strong, the index is uncertain too, even at long wavelengths. In a magnet one shift for all transitions is crude, and those within an ion's own shell, which colour many such crystals, are missing. With Pu, spin–orbit coupling could lower the edge by anything from almost nothing to about 1.2 eV, and no value from this spectrum is corrected for that. If p, d or f levels of Pu form a band edge, spin–orbit coupling mixes them, which can brighten a weak or forbidden transition, though not one that parity forbids, and can shrink the spread between polarisations. r²SCAN misplaces the f levels of La and Pu, so the transitions from or to them are unreliable.", "The order of its spins splits polarisations that the given structure makes alike, so the spread of the onsets is unsure, and the birefringence may owe something to that order.", "The remaining notes are on the crystal's structure and ground state.", "The ground state's moments on plutonium are the spins alone, without the orbital moments that spin–orbit coupling brings. The real moments on plutonium, and their order, may be quite different, or they may vanish."]}, "run_times": {"this_property": ["HSE06 single point with band energies (16 atoms, 32 k-points, bands at 4 k-points, spin-polarised): 14 min on 16 vCPUs (Intel Xeon).", "PBEsol+U single point, 2 runs (16 atoms, 12 k-points, spin-polarised): 52 to 59 s each on 4 vCPUs (Intel Xeon).", "PBEsol+U search for the lowest filling of the orbitals (16 atoms, 12 k-points, spin-polarised, light settings): 22 min on 4 vCPUs (Intel Xeon).", "HSE06 single point with band energies, unfinished (16 atoms, 32 k-points, bands at 4 k-points, spin-polarised): 5.0 h on 16 vCPUs (Intel Xeon).", "r²SCAN single point with independent-particle optics, 2 runs (16 atoms, 120 k-points, spin-polarised): 32 min (1 k-point for the optics, 71 empty bands) and 65 min (109 empty bands, k·p interpolation between the k-points) on 16 vCPUs (Intel Xeon).", "Together these used 111 vCPU-hours."]}}